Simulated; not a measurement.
{"formula": "C7H7CuINO2", "space_group": "P2_1/c", "property": "relaxed structure and formation energy", "method": {"name": "r²SCAN+rVV10", "program": "dft", "known_error": "On molecular and organic crystals with hydrogen in our tests, none with a Hubbard U, it put 14 formation energies 0.1 eV per atom below their measured enthalpies, and made volumes 5% too small, on average. Its competing phases and elements may have used any of our builds. Put on one zero, their energies agreed within 0.13 meV per atom in nine of ten, but about one magnetic run in fifty ended in another state."}, "notes": ["The values with spin–orbit coupling rest on a further run, with no atom moved. All the others leave it out.", "The hull is built from a list of measured and predicted phases of these elements, in the same method. Most of those were relaxed by a learned potential and then loosely by DFT, which in a few left the potential's cell as it was.", "In our tests the cohesive energies of 22 transition metals missed by 0.4 eV per atom on average, and a compound carries its elements' errors in proportion.", "The formation energy leaves out zero-point energy, which matters with so much hydrogen.", "An organic compound can lie far above the hull and still keep, since its bonds change only over high barriers.", "The groups are judged by their atoms' distances, and leave out bonds to metals.", "A label such as H1 counts that element's sites, in the structure's order.", "The formation energy is relative to N₂ molecules, H₂ molecules, fcc Cu, graphite, O₂ molecules and solid I₂.", "Our list of phases has no other structure of this formula, so none was compared.", "r²SCAN binds monovalent Cu in halides too weakly against divalent Cu and the metal, by 0.3 to 0.5 eV for each Cu atom in our tests against measurement. So it makes the real CuCl, CuBr and CuI unstable, and halides with less Cu too stable.", "r²SCAN+rVV10 puts Cu's and Ag's filled d levels too high, so such a compound's gap is typically 0.6 to 1.1 eV too narrow, and can close."], "structure": {"cell": {"a": 4.029, "b": 13.559, "c": 15.561, "beta": 88.7}, "sites": [["N", "4e", 0.0357, 0.1507, 0.3696], ["H", "4e", 0.0274, 0.7239, 0.015], ["H", "4e", 0.0472, 0.5061, 0.267], ["H", "4e", 0.225, 0.7269, 0.3235], ["H", "4e", 0.3576, 0.0437, 0.257], ["H", "4e", 0.1587, 0.0915, 0.1644], ["H", "4e", 0.3397, 0.5481, 0.4553], ["H", "4e", 0.4502, 0.6352, 0.7338], ["Cu", "4e", 0.1644, 0.0289, 0.432], ["C", "4e", 0.0137, 0.652, 0.2163], ["C", "4e", 0.0769, 0.7268, 0.0831], ["C", "4e", 0.1228, 0.0692, 0.2313], ["C", "4e", 0.1888, 0.7284, 0.2547], ["C", "4e", 0.25, 0.6947, 0.6176], ["C", "4e", 0.3118, 0.6949, 0.7053], ["C", "4e", 0.3662, 0.6115, 0.5641], ["O", "4e", 0.2566, 0.6101, 0.4853], ["O", "4e", 0.4485, 0.0478, 0.9067], ["I", "4e", 0.3343, 0.0919, 0.5907]], "relaxed_in": "r²SCAN+rVV10", "before_relaxation": {"source": "a measured one from the Crystallography Open Database", "space_group": "P2_1/c", "cell": {"a": 4.096, "b": 13.656, "c": 16.114, "beta": 92.22}, "sites": [["N", "4e", 0.035, 0.1559, 0.3711], ["H", "4e", 0.0137, 0.726, 0.0335], ["H", "4e", 0.0547, 0.5482, 0.2948], ["H", "4e", 0.2009, 0.7332, 0.3156], ["H", "4e", 0.2223, 0.0305, 0.2734], ["H", "4e", 0.2794, 0.1035, 0.2003], ["H", "4e", 0.323, 0.5652, 0.4511], ["H", "4e", 0.4079, 0.6366, 0.7304], ["Cu", "4e", 0.1794, 0.0311, 0.4339], ["C", "4e", 0.009, 0.6597, 0.212], ["C", "4e", 0.083, 0.7297, 0.0826], ["C", "4e", 0.121, 0.0782, 0.2371], ["C", "4e", 0.17, 0.7394, 0.2506], ["C", "4e", 0.243, 0.6896, 0.6167], ["C", "4e", 0.287, 0.6852, 0.7034], ["C", "4e", 0.358, 0.6078, 0.564], ["O", "4e", 0.262, 0.6123, 0.4864], ["O", "4e", 0.472, 0.0418, 0.9052], ["I", "4e", 0.3308, 0.0884, 0.5916]]}}, "values": {"formation_energy_eV_per_atom": -0.292, "energy_above_hull_meV_per_atom": 176, "cohesive_energy_eV_per_atom": 4.84, "band_gap_eV": 1.04, "gap_is_direct": true, "least_direct_gap_eV": 1.04, "density_g_per_cm3": 2.56, "volume_Å3_per_atom": 11.18, "magnetic_order": "none", "formation_energy_with_spin_orbit_eV_per_atom": -0.29, "band_gap_with_spin_orbit_eV": 1.01, "least_direct_gap_with_spin_orbit_eV": 1.01, "covalent_groups_of_non_metals_per_formula_unit": {"C7H7NO2": 1}, "dimensions_of_bonding": 1, "is_polar": false, "nearest_neighbours_Å": {"H–O": 1.02, "H–C": 1.08, "C–O": 1.23, "N–C": 1.34, "C–C": 1.38, "N–Cu": 1.99, "Cu–I": 2.62}, "neighbours": {"N": "2 C at 1.34 and 1.36 Å (118° apart) and 1 Cu at 1.99 Å", "H1, H2, H3, H4, H5 and H7": "1 C at 1.08 to 1.10 Å", "H6": "1 O at 1.02 Å, facing 1 O at 1.56 Å (O–H···O 177°)", "Cu": "1 N at 1.99 Å, 1 Cu at 2.59 Å and 3 I (2 at 2.62 and 1 at 2.71 Å) [CuNI₃, with angles of 96 to 131°]", "C1": "1 N at 1.36 Å and 2 C at 1.39 and 1.49 Å", "C2": "1 H at 1.08 Å, 1 N at 1.34 Å and 1 C at 1.39 Å (N–C–C 123°)", "C3": "3 H (2 at 1.09 and 1 at 1.10 Å) and 1 C at 1.49 Å", "C4 and C6": "1 H at 1.08 Å and 2 C at 1.38 to 1.39 Å (C–C–C 119 to 120°)", "C5": "3 C (2 at 1.39 and 1 at 1.47 Å)", "C7": "2 O at 1.23 and 1.31 Å (124° apart) and 1 C at 1.47 Å", "O1": "1 H at 1.02 Å and 1 C at 1.31 Å", "O2": "1 C at 1.23 Å", "I": "3 Cu (2 at 2.62 and 1 at 2.71 Å)"}, "shortest_distances_of_other_pairs_Å": {"Cu–C": 2.87}, "lowest_mixture_of_other_formulas": [{"formula": "C", "share_of_atoms": 0.358}, {"formula": "NH4I", "space_group": "P4/nmm", "share_of_atoms": 0.253, "formation_energy_eV_per_atom": -0.499, "structure_is_from": "the Materials Project"}, {"formula": "H2O", "space_group": "R-3", "share_of_atoms": 0.221, "formation_energy_eV_per_atom": -1.067, "structure_is_from": "the Materials Project"}, {"formula": "NH4HCO3", "space_group": "Pccn", "share_of_atoms": 0.105, "formation_energy_eV_per_atom": -0.965, "structure_is_from": "the Materials Project"}, {"formula": "Cu", "share_of_atoms": 0.044}, {"formula": "Cu4I5", "space_group": "I-4", "share_of_atoms": 0.019, "formation_energy_eV_per_atom": -0.215, "structure_is_from": "OQMD"}], "energy_above_that_mixture_meV_per_atom": 176}, "measured": ["The calculation began from the structure of COD 7009748 (Journal of the Chemical Society, Dalton Transactions, 2000, doi:10.1039/b003306p)."], "notes_on_the_results": {"notes": ["DFT reaches this structure both by itself and after a learned potential has taken the relaxation's first steps. No distortion of lower symmetry was looked for, except any that an order of spins or orbitals brings, so the crystal may be unstable against one.", "Its volume ends 6% smaller than in the measured structure from which it began. The calculation leaves out thermal and zero-point expansion.", "Through its 1 N and 3 I, Cu shares edges with 2 Cu, and corners with 2 Cu (Cu–I–Cu 100°). That count leaves out C and O.", "The strongest bonds, judged by their lengths, form chains, and the shortest contact between those is H–O at 1.56 Å. Between atoms other than H it is O–O at 2.58 Å.", "No lower state came from starting with parallel or opposed spins.", "The band gap is direct, at Γ."]}, "run_times": {"relaxation_and_ground_state": ["The learned potential PET-MAD, first guess at the structure, which DFT may not use (76 atoms): 47 s on 4 vCPUs (AMD EPYC).", "r²SCAN+rVV10 single point, 5 runs (76 atoms): from 8 s (8 k-points, light settings) to 23 s (12 k-points, spin-polarised) on 16 vCPUs (AMD EPYC), summing to 80 s.", "r²SCAN+rVV10 relaxation, 4 runs (76 atoms): from 14 s (12 k-points, 2 steps) to 56 s (12 k-points, 13 steps) on 16 vCPUs (AMD EPYC), summing to 2.5 min.", "r²SCAN+rVV10 single point with band energies, 2 runs (76 atoms, 12 k-points): 16 s (bands at 11 k-points) and 23 s (bands at 28 k-points) on 16 vCPUs (AMD EPYC).", "r²SCAN+rVV10+SOC single point with band energies (76 atoms, 8 k-points, bands at 11 k-points): 44 s on 16 vCPUs (AMD EPYC).", "Together these used 87 vCPU-minutes."]}}